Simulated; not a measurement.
{"formula": "SiC", "space_group": "R3m", "property": "point defect", "of": {"defect": "Si vacancy", "site": ["Si", "3a", 0, 0, 0.7084]}, "method": {"name": "r²SCAN supercell at one k-point, searched from several starting structures in PBEsol, corrected for its size, and set against HSE06's band edges", "program": "VASP 6.6.1, with our DFT code for the band edges and the permittivity, and pydefect 0.10.1 for the correction"}, "notes": ["The remaining notes are on the crystal's structure and ground state.", "The gap in r²SCAN is typically 20 to 30% too narrow, by our tests."], "caution": "Some of these results are doubtful; see the notes after them.", "structure": {"cell": {"a": 3.079, "c": 60.41}, "sites": [["Si", "3a", 0, 0, 0], ["Si", "3a", 0, 0, 0.0834], ["Si", "3a", 0, 0, 0.2083], ["Si", "3a", 0, 0, 0.2917], ["Si", "3a", 0, 0, 0.4584], ["Si", "3a", 0, 0, 0.5833], ["Si", "3a", 0, 0, 0.7084], ["Si", "3a", 0, 0, 0.8333], ["C", "3a", 0, 0, 0.0312], ["C", "3a", 0, 0, 0.1146], ["C", "3a", 0, 0, 0.2395], ["C", "3a", 0, 0, 0.3229], ["C", "3a", 0, 0, 0.4896], ["C", "3a", 0, 0, 0.6147], ["C", "3a", 0, 0, 0.7397], ["C", "3a", 0, 0, 0.8646]], "relaxed_in": "r²SCAN", "starting_structure": "a measured one from the Crystallography Open Database"}, "values": {"host_band_gap_eV": 2.61, "stable_charges": [2, 1, -1, -2], "transition_levels": [{"charges": "+2/+1", "above_valence_band_eV": 1.4, "below_conduction_band_eV": 1.21}, {"charges": "+1/-1", "above_valence_band_eV": 1.81, "below_conduction_band_eV": 0.8}, {"charges": "-1/-2", "above_valence_band_eV": 2.53, "below_conduction_band_eV": 0.08}], "formation_energy_with_fermi_level_at_valence_band_top_eV": {"+2": 3.43, "+1": 4.82, "0": 6.9, "-1": 8.45, "-2": 10.97, "-3": 13.87}, "formation_energy_with_fermi_level_in_mid_gap_eV": 6.03, "growth_for_these_energies": {"favours_the_defect": "most", "chemical_potentials_from_elements_at_0_K_eV": {"Si": -0.6}, "in_equilibrium_with": ["elemental C"]}, "opposite_growth": {"chemical_potentials_from_elements_at_0_K_eV": {"Si": 0.0}, "in_equilibrium_with": ["elemental Si"], "adds_to_formation_energy_eV": 0.6}, "unpaired_electrons": {"+2": 0, "+1": 1, "-1": 3, "-2": 2}, "capture_of_a_carrier": {"charge_before": 1, "captures": "hole", "zero_phonon_line_eV": 1.4, "relaxation_energy_eV": 0.28, "mean_phonon_energy_meV": 84, "huang_rhys_factor": 3.3, "classical_barrier_to_nonradiative_capture_eV": 1.13, "emission_peak_if_radiative_eV": 1.12, "emission_width_at_300_K_eV": 0.37}}, "ground_state": {"method": "r²SCAN", "program": "our DFT code", "energy_above_hull_meV_per_atom": 0, "magnetic_order": "none"}, "notes_on_the_results": {"notes": ["Charges from +2 to −4 were calculated, in a supercell of 144 atoms whose images lie 9.2 Å apart. There, at one mean-value k-point, away from Γ, VASP relaxed 43 defect structures with PBEsol, and then, with r²SCAN, the best at each charge that the defect held. A relaxation stops, often at its first step in the second functional, once it is predicted to gain under 4 meV more in the first or 8 meV in the second, and that gain is counted. One that runs out of steps may have up to 50 meV left. The size correction (after Kumagai and Oba) uses a static permittivity of 9.8 to 10.1 by axis. Of three sites it is on the one that is lowest at a charge of −4, by 0.02 and 0.49 eV in PBEsol. Its other charges were started only there, and on another site its levels may differ. Of the eight sites that Si has, only three were calculated.", "Aligned by the mean electrostatic potential, HSE06's valence-band top lies 0.49 eV below r²SCAN's, and its conduction-band bottom 0.02 eV above r²SCAN's, whose gap is 2.10 eV with the supercell's settings. Unless it is said below, a deep level stays put while those edges move, so its depth changes by that edge's shift.", "The level (+1/−1) takes more than one electron at once (negative U), and there the charge 0 lies 0.27 eV higher.", "At a charge of −2, with two unpaired electrons and 74% of the atoms' spin on four C, its 4 nearest C (at first 1.89 Å away) move about 0.15 Å outwards. At a charge of −1, with three unpaired electrons and 76% of the atoms' spin on four C, its 4 nearest C (at first 1.89 Å away) move about 0.15 Å outwards. At a charge of +1, with one unpaired electron and 43% of the atoms' spin on one C, one C atom nearby moves 2.4 Å, into the empty site, and then has 3 C at 1.55 Å. At a charge of +2, one C atom nearby moves 2.4 Å, into the empty site, and then has 3 C at 1.53 Å.", "At a charge of +1 the defect can capture a hole from the valence-band top, which frees 1.40 eV. The atoms then move, by 1.1 amu^½ Å in mass-weighted distance, and give 0.28 eV to phonons, so the emission peaks at 1.12 eV. Of that relaxation, 0.07 eV is the correction for the cell's size, mostly for the ions' polarisation beyond it. The motion and its forces are only those within the cell. By the forces that set off that motion, the phonons' mean energy is 84 meV, and so the Huang–Rhys factor is 3.3. That makes the band 0.36 eV wide at half its height in the cold, and 0.37 eV at 300 K. The two states' parabolas cross 1.1 eV up, which is the classical barrier to capture without light. Any error in HSE06's gap passes into these energies. Stiff modes rule the phonons' mean energy, so the Huang–Rhys factor is a lower bound. In our tests in GaN, this method's emission peaks were 0.15 to 0.9 eV too low.", "At a charge of −2 or above, the vacancy's holes can bond the anions around it in many ways. So further starting structures brought those anions together, or moved one towards the empty site. The most promising new structures, if any, were also relaxed in r²SCAN, and count where it finds them clearly lower. A still lower one isn't ruled out. That near the conduction-band bottom, and at so high a charge, (−1/−2) may not lie in the gap at all, given the error of the correction for the cell's size.", "With the Fermi level at the valence-band top, the formation energy is 17.24 eV at a charge of −4. By these runs that charge is never stable, and in a larger cell the defect may not keep it.", "Each charge's spin was chosen at a k-point that splits degenerate levels, and in PBEsol unless another came close there, so a higher one may be the true one. At a charge of +1 and +2 it has in effect become C on Si's site beside a vacancy of C. No barrier to that change was calculated, so a plain vacancy may persist, with other levels. Only the nearest neighbours are listed, so longer bonds may be left out. HSE06 often makes so wide a gap too narrow, by a few tenths of an eV or, in the widest, by over 2 eV, so levels may lie further from one edge or both than is given, and one just inside the true gap may be missed. The edges' error also passes into the formation energies of charged states, and of those with a shallow or localised carrier."], "on_the_method": {"known_error": "This sort of defect wasn't checked systematically, but donors' levels deeper than 0.1 eV were 0.4 eV from measured ones on average, and anion vacancies' 0.6 eV; formation energies were 0.5 eV off for Schottky and Frenkel pairs, nearly all in halides, and a like calculation of neutral oxygen vacancies was 0.8 eV off."}}, "run_times": {"this_property": ["Our DFT code, r²SCAN single point (16 atoms, 64 k-points): 6 s on 4 vCPUs (Intel Xeon 6975P-C).", "Our DFT code, HSE06 single point with band energies (16 atoms, 64 k-points, bands at 1 k-point): 32 s on 16 vCPUs (Intel Xeon).", "Our DFT code, r²SCAN single point with band energies (16 atoms, 121 k-points, bands at 4 k-points): 5 s on 4 vCPUs (AMD EPYC 9R45).", "Our DFT code, r²SCAN DFPT Γ-point phonons, permittivity and Born charges with their ground state (16 atoms, 64 k-points, further k-points of its own for the field's response): 25 s on 16 vCPUs (AMD EPYC).", "pydefect, finite-size charge corrections, 44 runs: 2 to 4 s each on 4 vCPUs, summing to 1.8 min.", "Its runs, timed or not, include those on the perfect crystal, and any on an element, but not those behind its hull of competing phases."]}}